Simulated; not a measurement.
{"formula": "BeAs2", "space_group": "C2/c", "property": "surface energy and band edges", "of": {"face": "(1 1 0)", "termination": "2 As, with BeAs at 0.43 Å beneath it as cut"}, "method": {"name": "r²SCAN on a slab, with HSE06 for the band edges that are marked so", "program": "dft", "known_error": "In our tests on ten faces, ionisation energies were on average 0.4 eV off in HSE06 and 0.8 in r²SCAN, and up to 1.1 and 1.7 too low (MgO), and seven faces' affinities 0.3 and 0.4 eV off on average, and up to 0.9 and 1.2; the surface energy is untested."}, "notes": ["The cut breaks 9.7 Be–As (2.24 to 2.27 Å) bonds per nm², for the two new faces together.", "The slab is bare and stoichiometric. A learned potential (PET-OMat) chose its cut and starting positions, from which r²SCAN relaxed it, with its middle held. A reconstruction may have been missed."], "structure": {"cell": {"a": 10.694, "b": 10.692, "c": 8.369, "beta": 108.61}, "sites": [["Be", "8f", 0.0826, 0.1862, 0.0755], ["Be", "8f", 0.17, 0.4389, 0.4242], ["As", "4e", 0, 0.0746, 0.25], ["As", "4e", 0, 0.5503, 0.25], ["As", "8f", 0.0798, 0.3125, 0.5705], ["As", "8f", 0.1691, 0.0627, 0.9273], ["As", "8f", 0.2381, 0.3122, 0.2504]], "relaxed_in": "r²SCAN", "starting_structure": "a guess, made by putting other elements into another crystal's structure, and relaxing or resizing it with learned potentials", "slab": {"atoms": 72, "thickness_A": 22.1, "surface_cell": {"a": 7.56, "b": 8.37, "gamma": 103.0}}}, "values": {"surface_energy_J_per_m2": 0.86, "ionisation_energy_eV": 5.29, "electron_affinity_eV": 4.65, "ionisation_energy_hse06_eV": 5.54, "electron_affinity_hse06_eV": 4.53, "gap_at_face_eV": 0.63, "tensile_surface_stress_averaged_over_directions_N_per_m": 0.4, "outer_atoms_move_out_from_slab_middle_A": {"As": 0.17}}, "ground_state": {"method": "r²SCAN", "program": "dft", "energy_above_hull_meV_per_atom": 0, "magnetic_order": "none"}, "notes_on_the_results": {"notes": ["The remaining notes are on the crystal's structure and ground state.", "At its size, the gap in r²SCAN is typically 20 to 40% too narrow, by our tests, and can be under half the real one."]}, "run_times": {"this_property": ["The learned potential PET-OMat, first guess at the structure, which DFT may not use (24 atoms): 9 s on 4 vCPUs (AMD EPYC).", "The learned potential PET-OMat, screening and relaxations of candidate slabs, 4 runs: from 2.5 min (at most 128 atoms, 1 face) to 14 min (at most 128 atoms, 13 faces) on 16 vCPUs (AMD EPYC), summing to 26 min.", "r²SCAN relaxation in a fixed cell, 6 runs (9 k-points, cell with vacuum): from 19 s (48 atoms, 5 steps) to 52 s (72 atoms, 4 steps) on 16 vCPUs (AMD EPYC), summing to 3.8 min.", "r²SCAN single point, 12 runs: from 13 s (48 atoms, 6 k-points, cell with vacuum) to 74 s (72 atoms, 16 k-points, cell with vacuum) on 16 vCPUs (AMD EPYC), summing to 5.8 min.", "r²SCAN single point with band energies, 3 runs (72 atoms, cell with vacuum): from 67 s (12 k-points, bands at 17 k-points) to 1.8 min (16 k-points, bands at 20 k-points) on 16 vCPUs (AMD EPYC), summing to 4.5 min.", "r²SCAN single point with band energies (24 atoms, 45 k-points, bands at 1 k-point): 21 s on 4 vCPUs (AMD EPYC).", "HSE06 single point with band energies, 2 runs (24 atoms, 45 k-points): 38 s (bands at 2 k-points) and 39 s (bands at 1 k-point) on 32 vCPUs (AMD EPYC).", "HSE06 single point, 3 runs (48 atoms, cell with vacuum): from 87 s (6 k-points) to 2.3 min (9 k-points) on 16 vCPUs (AMD EPYC), summing to 5.7 min.", "Together these used 13 vCPU-hours.", "These runs were for 3 cuts of its faces together."]}}